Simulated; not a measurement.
{"series": "Scattering at CoAl(110), with about 8 annealed adsorbed atoms on each nm²", "what_changes": "the element", "about": "These values are gathered from the members' own records, and the series may have further members that aren't given here. A pair of members is compared in the methods that have both. The methods disagree on it if two put it in opposite orders, each by more than any stated margin, and it's otherwise too close to tell if one is within that margin. Signs are counted likewise. A percentage is null where the mean size is within the margin. Agreement between methods doesn't show that they're right.", "quantities": [{"quantity": "drift_lost", "methods_and_checks": ["Plane-wave PAW DFT in the DFT code gave the probabilities with which the face reflects each Bloch state at the Fermi level of a half-infinite crystal into each other one. Boltzmann's equation then gave what that costs a current along the face, with the crystal's own band velocities and one mean free path for all states. Nothing is fitted. Structures were relaxed in r²SCAN (with rVV10 under a sheet), in cells about 1 nm wide, but for steps and ordered layers. A learned potential first relaxed any defects and roughness, and annealed or melted any cover that was laid at random, which may have ordered. All methods share those structures. Faces and their endings were chosen by their geometry, and not by their energies. drift_lost is 0 for a face that keeps every electron's velocity along it, and 1 for a diffuse one, and it passes 1 where electrons are turned back. One minus it is the specularity that gives a thick film the same resistivity under Fuchs' boundary condition on this crystal's own Fermi surface. That isn't the one that the free-electron formula would fit, nor the share that keeps its wavevector. The added resistivity times the thickness is for one such face on a film that is much thicker than the mean free path, and doesn't depend on that path. Both are means over the current's directions in the face, unless one is named. A point defect's cross-section is the rise in drift_lost over the flat bare face's, times the area for each defect. The atoms are frozen. Left out are roughness on scales beyond the cell, any conduction by surface states or by a covering layer itself, collisions while an electron lingers at the face, and a thin film's own quantised bands. This method missed its lab check. The main method differed from 14 measured rises in resistivity of thin single-crystal films, of 6 elemental metals, by a factor of 1.8 on average (all too low), with a guessed roughness or cover and the other face diffuse. In the one magnet it was over fourfold too low. It differed from 12 measured effects of covering or roughening a face by a factor of 2.0 on average, and on differences between one metal's covers did hardly better than predicting none. Nearly all of those measurements are from one laboratory. No compound has a firm check. Earlier calculations of scattering at faces missed too. For adsorbates in eight small cells, a cutoff of 570 eV, a thicker slab and a denser self-consistent mesh each moved drift_lost by at most 1.5%, four times the summed k-points by at most 3% (but one bare face's by 7%), and a deeper and finer relaxation by at most 6%. Cells 1.5 times as wide moved it by at most 3% for four rough faces and by +13% for an oxidised one, and raised four lone adsorbates' cross-sections by 0 to 23%. A smearing of 0.2 eV can itself change a face's reflections. Quantum wave packets, in tight-binding models fitted to DFT, were run on wide unrelaxed films 4 to 10 nm thick, with a lifetime of 15 fs. Their rise over the bulk's resistivity was the following multiple of this model's for the same finite film: 1.07 to 1.4 for rough Cu(111) and Cu(100), 1.4 to 1.6 for rough Rh(111), 1.6 to 2.4 for rough Mo(100), 0.8 to 0.9 for flat Cu(111), 1.2 to 1.3 for flat Rh(111), and 1.6 to 1.9 for flat Mo(100). On flat Cu(100) they gave a rise of 2 to 4%, where this model gives under 0.5%."]}]}